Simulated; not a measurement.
{"formula": "WPt6Cu", "space_group": "P4/mmm", "property": "electric field gradients and quadrupole couplings", "method": {"name": "r²SCAN", "program": "dft", "known_error": "These runs use's own PAW data, which differ from the ground state's."}, "notes": ["The gradients are for atoms at rest. Vzz is the tensor's principal value of largest size. A coupling is the size of eQVzz/h, for the isotope's tabulated quadrupole moment Q (Stone, IAEA, INDC(NDS)-0833, 2021). A site's number counts its element's sites in the structure's order.", "Spin–orbit coupling is left out, which can move the gradients at and beside W and Pt. In our tests it moved some heavy elements' by next to nothing, and Bi's in Bi₂Se₃ by over half."], "caution": "Some of these results are doubtful; see the notes after them.", "values": {"sites": {"W": {"Vzz_1e21_V_per_m2": -3.78, "asymmetry": 0.0}, "Pt1": {"Vzz_1e21_V_per_m2": 6.71, "asymmetry": 0.1, "Vzz_axis": "at right angles to c (towards a neighbouring W)"}, "Pt2": {"Vzz_1e21_V_per_m2": -8.31, "asymmetry": 0.32, "Vzz_axis": "at right angles to c"}, "Cu": {"Vzz_1e21_V_per_m2": 0.35, "asymmetry": 0.0, "isotope": "63Cu", "quadrupole_coupling_size_MHz": 1.86, "highest_NQR_line_MHz": 0.932}}}, "structure": {"cell": {"a": 5.539, "c": 3.867}, "sites": [["W", "1a", 0, 0, 0], ["Pt", "2f", 0, 0.5, 0], ["Pt", "4k", 0.2461, 0.2461, 0.5], ["Cu", "1c", 0.5, 0.5, 0]], "relaxed_in": "r²SCAN", "starting_structure": "a guess, made by putting other elements into another crystal's structure, and relaxing or resizing it with learned potentials"}, "ground_state": {"method": "r²SCAN", "program": "dft", "energy_above_hull_meV_per_atom": 0, "magnetic_order": "none"}, "notes_on_the_results": {"notes": ["By Löwdin's projections in the DFT code, Pt1's d orbitals hold 8.96 electrons, and dxy + dx²−y² − (dxz + dyz)/2 − dz² is +0.16, with z along the axis of Vzz; Pt2's d orbitals hold 8.93 electrons, and dxy + dx²−y² − (dxz + dyz)/2 − dz² is −0.02, with z along the axis of Vzz. These counts move charge from anions to cations, so they compare only between sites with like neighbours, and to about 0.03 electron. A positive imbalance makes Vzz more positive, but uneven p orbitals, which aren't counted, often outweigh it.", "The gradient at Pt1 and Pt2 is what is left of large parts that cancel.", "At W and Cu, a coarser mesh of k-points may change the gradient by up to a quarter, or by 0.04 × 10²¹ V/m² where it is small.", "We haven't compared a gradient at W, Pt1 and Pt2 with measurement, so the known error doesn't cover it.", "The remaining notes are on the crystal's structure and ground state.", "Learned potentials relaxed some other structures of this formula and put them higher, and DFT didn't calculate them, so one may still be lower."]}, "run_times": {"this_property": ["r²SCAN single point with electric field gradients (8 atoms, 3,328 k-points): 2.1 min on 4 vCPUs (Intel Xeon).", "r²SCAN single point with electric field gradients on a coarser k-mesh as a check (8 atoms, 1,536 k-points): 47 s on 4 vCPUs (Intel Xeon).", "r²SCAN single point (8 atoms, 784 k-points): 29 s on 4 vCPUs (AMD EPYC).", "Together these used 14 vCPU-minutes."]}}